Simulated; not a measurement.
{"formula": "Ba2SnAs2", "space_group": "P4/mbm", "property": "plasma frequency and Fermi velocity", "method": {"name": "r²SCAN+rVV10", "program": "The DFT code and BoltzTraP2 26.3.1", "known_error": "In our tests on 28 metals, its plasma frequencies missed the measured ones by 13% in the median and were mostly too high, most of all in the magnets Fe and FeSn, at 1.7 and 2.6 times the measured."}, "notes": ["BoltzTraP2 interpolated the bands from 1170 irreducible k-points. The sums over the Fermi surface are at 300 K, without spin–orbit coupling. The plasma frequency is Drude's, unscreened. All electrons are taken to have one mean free path λ, which isn't calculated. Correlations that make electrons heavier are left out."], "values": {"plasma_frequency_eV": 2.41, "rms_fermi_velocity_1e5_m_per_s": 3.82, "resistivity_times_mean_free_path_1e-16_ohm_m2": 36.2, "lowest_plasma_frequency_eV": 2.19, "highest_plasma_frequency_eV": 2.81, "resistivity_times_mean_free_path_along_best_axis_1e-16_ohm_m2": 29.4, "resistivity_times_mean_free_path_along_worst_axis_1e-16_ohm_m2": 40.9}, "structure": {"cell": {"a": 7.931, "c": 4.863}, "sites": [["Ba", "4g", 0.1822, 0.6822, 0], ["Sn", "2b", 0, 0, 0.5], ["As", "4h", 0.3876, 0.8876, 0.5]], "relaxed_in": "r²SCAN+rVV10", "starting_structure": "a calculated one from the Alexandria database"}, "ground_state": {"method": "r²SCAN+rVV10", "program": "dft", "energy_above_hull_meV_per_atom": 112, "magnetic_order": "none"}, "notes_on_the_results": {"notes": ["The plasma frequency is 2.19 eV in the ab plane and 2.81 along c, with a root mean square of 2.41. On their own k-mesh, these sums have 0.47 states per eV and atom at the Fermi level.", "The resistivity times λ is 40.9 × 10⁻¹⁶ Ω m² in the ab plane and 29.4 along c, with a harmonic mean of 36.2.", "The remaining notes are on the crystal's structure and ground state.", "Another structure of this formula, one built by analogy with a form of Ba₂GeAs₂, in space group P2_1/c, lies 100 meV per atom below the crystal."]}, "run_times": {"this_property": ["r²SCAN+rVV10 single point with band energies, 9 runs (10 atoms, 144 k-points): from 4 s (bands at 36 k-points) to 28 s (bands at 320 k-points) on 16 vCPUs, summing to 2.6 min.", "BoltzTraP2, band interpolation and Boltzmann transport, 5 runs (10 atoms, 5 bands): from 2 s (36 irreducible k-points) to 10 s (1,170 irreducible k-points) on 4 vCPUs (AMD EPYC), summing to 21 s.", "Together these used 42 vCPU-minutes."]}}